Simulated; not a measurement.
{"formula": "RbSc(SO4)2", "space_group": "P-3m1", "property": "dielectric response", "method": {"name": "r²SCAN perturbation theory, at 0 K", "program": "dft"}, "notes": ["The indices and the reflectance, at normal incidence, hold well below the gap and above the vibrations, and the polarisability is by Clausius and Mossotti's relation. A single permittivity is a mean over directions, and the single index and the reflectance follow from the mean electronic permittivity. The principal indices are listed lowest first, and the birefringence is their spread.", "Tensors have x along a and y in the plane of a and b, and a Born tensor is that of the atom at its site's listed position, with a row for each direction of the field. An element's sites are numbered in the structure's order.", "The listed frequencies are harmonic, at Γ and transverse, with each degenerate set given once, and a negative one is imaginary. Stability away from Γ wasn't calculated.", "The remaining notes are on the crystal's structure and ground state.", "The gap in r²SCAN is typically 20 to 30% too narrow, by our tests."], "caution": "Some of these results are doubtful; see the notes after them.", "structure": {"cell": {"a": 5.261, "c": 7.979}, "sites": [["Rb", "1a", 0, 0, 0], ["Sc", "1b", 0, 0, 0.5], ["S", "2d", "1/3", "2/3", 0.2777], ["O", "2d", "1/3", "2/3", 0.0965], ["O", "6i", 0.1809, 0.8191, 0.343]], "relaxed_in": "r²SCAN", "starting_structure": "a calculated one from the Materials Cloud three-dimensional crystals database, as copied in the data set Massive Atomic Diversity"}, "values": {"static_permittivity": null, "electronic_permittivity": 2.49, "ionic_permittivity": null, "refractive_index": 1.58, "principal_refractive_indices": [1.549, 1.592, 1.592], "birefringence": 0.044, "reflectance_below_the_gap": 0.05, "electronic_polarisability_Å3_per_formula_unit": 15.2, "static_permittivity_tensor": null, "electronic_permittivity_tensor": [[2.54, 0, 0], [0, 2.54, 0], [0, 0, 2.4]], "born_charges_e": [{"site": "Rb", "mean": 1.26, "tensor": [[1.21, 0, 0], [0, 1.21, 0], [0, 0, 1.36]]}, {"site": "Sc", "mean": 4.36, "tensor": [[4.66, 0, 0], [0, 4.66, 0], [0, 0, 3.76]]}, {"site": "S", "mean": 4.16, "tensor": [[4.42, 0, 0], [0, 4.42, 0], [0, 0, 3.63]]}, {"site": "O1", "mean": -1.36, "tensor": [[-1.05, 0, 0], [0, -1.05, 0], [0, 0, -1.99]]}, {"site": "O2", "mean": -1.87, "tensor": [[-2.67, 0.99, 0.98], [0.99, -1.53, -0.57], [0.69, -0.4, -1.4]]}], "infrared_active_frequencies_cm-1": [65, 90, 132, 270, 374, 416, 574, 641, 1054, 1064, 1219], "permittivity_that_each_adds": null, "other_optical_frequencies_cm-1": [-81, -37, 91, 174, 214, 438, 595, 628, 1047, 1079, 1297], "highest_polar_longitudinal_frequency_cm-1": 1297}, "measured": ["Measured on RbSc(SO4)2 (phase not stated): refractive index 1.548 (single crystal, at 589 nm, least principal value).", "Measured on RbSc(SO4)2 (phase not stated): refractive index 1.55 (single crystal, at 589 nm, greatest principal value)."], "ground_state": {"method": "r²SCAN", "program": "dft", "energy_above_hull_meV_per_atom": 10, "magnetic_order": "none"}, "notes_on_the_results": {"notes": ["The static permittivity is too unsure to count as a result. A vibration at Γ is imaginary, at 81i cm⁻¹, so in r²SCAN the crystal would distort, unless zero-point motion or heat holds it. The ions' response holds only at a minimum. Moving the atoms along the vibration at 81i cm⁻¹ would lower the space group to P-3. As calculated, the static permittivity would be 7.85 in the plane of a and b and 5.58 along c, with a mean of 7.09.", "The lowest optical vibration's kinetic energy is 100% O, and the highest one's 56% O and 44% S.", "By site, the lowest vibration's kinetic energy is 100% O2.", "The structure's symmetry forbids piezoelectricity.", "The remaining notes are on the crystal's structure and ground state.", "The crystal lies 10 meV per atom above another structure of this formula, one from OQMD in space group P-3."], "on_the_method": {"known_error": "In our tests against measurements, in r²SCAN, electronic permittivities under 5, in transition metals' compounds, were typically 10% off (4 crystals)."}}, "run_times": {"this_property": ["r²SCAN DFPT Γ-point phonons, permittivity and Born charges with their ground state (12 atoms, 75 k-points, further k-points of its own for the field's response): 20 s on 16 vCPUs (AMD EPYC)."]}}